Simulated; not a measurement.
{"property": "hyperfine couplings of a paramagnetic defect, as ESR and ENDOR would see them", "host": "diamond", "formula": "C", "defect": "O on a site of C next to a vacancy of C", "symbol": "O_C–v_C", "charge": -1, "spin_S": "3/2", "method": "Every coupling is calculated by DFT, and not measured, in the plane-wave PAW program VASP 6.6.1 (a patched build), with the tensors as in Szász, Hornos, Marsman and Gali (Phys. Rev. B 88, 075202). Each is under its method's name: the screened hybrid HSE06; DD-PBE0, an unscreened hybrid with a share of 1/ε∞ = 0.173 of exact exchange (with ε∞ from r²SCAN in our DFT code); the meta-GGA r²SCAN; or the GGA PBEsol. With less exact exchange a trapped carrier tends to spread further. The cell has 216 sites, on r²SCAN's lattice from our DFT code, with the Γ point alone, a cutoff of 400 eV and the PAW files C and O. The starting structure and the spin came from an earlier search over sites, shapes and spins, in r²SCAN and HSE06 in our DFT code. HSE06 relaxed it at that spin, aiming at forces under 0.05 eV/Å. Each method was then made self-consistent at that one structure and spin, from HSE06's orbitals. The contact term includes VASP's perturbative term for the core's polarisation at C and O, which VASP finds with a GGA's potential in every method. The calculation is scalar-relativistic, with no spin–orbit coupling, and so has no g shift and no orbital term. It has no vibrations either. Nuclear spins, moments and abundances are from EasySpin's table, after Stone (IAEA INDC(NDS)-0658 and 0650).", "lab_check": "For nuclei other than transition-metal guests' own, the method passed its check against 73 measured couplings of 45 centres: HSE06's median error in a coupling's size was 7%, with 65 within 30%. DD-PBE0's was 7%, r²SCAN's 10% and PBEsol's 19%. HSE06's median error in 16 measured quadrupole couplings' sizes was 8%, and 58 of 71 centres had the point group of their source's model. Signs weren't checked, and many of the measured values were read from abstracts or from others' tables. Another 8 measured centres have no finished calculation.", "known_error": "In tests in HSE06 on a few centres, the largest coupling of the atom with the most spin changed by up to 7% in a cell twice as large (5 centres, in SiC, AlN, Si₃N₄ and HfO₂), by up to 3% with a higher cutoff and finer grids (9 centres), and by under 1% when relaxed further (10). In the first two of those tests, weaker couplings changed by up to 11% and 6%. All of those were at the Γ point. For five more centres in smaller cells of InGaZnO₄, In₂O₃ and ZnO, three of them at a mean-value point, the higher cutoff and finer grids changed none by over 4%. In narrower gaps the spin reaches further, and the errors are larger: for Se⁺ in Si, in PBEsol, 512 sites on a mesh changed the nearest Si's coupling by about 20%, and a weaker one by over a factor of two. Each PAW file was tested on a few small radicals or free ions, against all-electron X2C in PySCF in the same functional, with the coupling's operator by our own code. Each isotope below has VASP's error in a for the worst test with s-like spin, and for the worst with pure p or d spin, whose a comes from polarisation alone, where there was such a test. Those errors are percentages of the all-electron HSE06 value, and a positive one lies on the side away from zero. With p or d spin, much of r²SCAN's and PBEsol's difference from HSE06 in a is this error in the core's treatment, so b and the atoms' spins compare the functionals more fairly. The field gradients weren't tested in that way. Quadrupole couplings of B, Zn, Ga, Ge and In may be somewhat off. Searching 61 defects again, with three times the random moves, found a lower state at 7 of their 183 stable charges (4%).", "definitions": "Couplings are for H = S·A·I, with the state's whole spin S, and include the sign of the isotope's magnetic moment. The isotropic part a is the contact term. The axial part b is half of the dipolar principal value of largest size, so an axial tensor has a + 2b along its axis and a − b across it. At g = 2, 28.0 MHz splits a line by 1 mT. Vzz is the electric field gradient's principal value of largest size, and η is |Vxx − Vyy|/|Vzz|. In the methods other than HSE06, b and Vzz are from the principal values whose axes lie nearest to HSE06's. An atom's spin is the net spin, in electrons, of all the space that is nearer to it than to any other atom, so a vacancy's is shared among its neighbours. The parts by angular momentum are those within its PAW sphere, which misses much of a diffuse orbital and can take in some of a neighbour's. Places are in Å from the defect's middle. They and the axes are in the Cartesian frame of the primitive cell below. A small v is a vacancy.", "notes": ["Another state, with Sz = 1/2, was relaxed too, and in HSE06 lies 0.01 eV above this one, which is too close to tell which is the ground state. That one has opposed spins, and so is a mixture of spin states, whose own energies usually lie further apart."], "structure_in_HSE06": {"in_words": "One O lies on a 4-fold site of C, with 2 C at 1.42 Å. A 4-fold site of C is empty, 1.62 Å from the O.", "atoms_as_element_x_y_z_spin": ["O 0.40 -0.58 0.41 0.13", "C -0.40 -1.28 1.34 0.00", "C 1.34 -1.28 -0.40 0.00", "C 0.52 1.53 -1.34 0.51", "C -1.34 1.53 0.52 0.51", "C -1.37 -0.37 -1.37 0.56", "C 1.52 0.74 1.52 0.66"]}, "spin_on_all_atoms_by_element": {"HSE06": {"C": 2.87, "O": 0.13}, "DD-PBE0": {"C": 2.87, "O": 0.14}, "r²SCAN": {"C": 2.87, "O": 0.13}, "PBEsol": {"C": 2.85, "O": 0.14}}, "isotopes": {"¹⁷O": {"I": "5/2", "γ/2π_MHz/T": -5.774, "Q_barn": -0.0256, "natural_abundance_percent": 0.038, "tests_on_radicals": {"with s-like spin": {"all_electron_a_in_HSE06_MHz": -275, "VASP's_error_percent": {"HSE06": 3, "r²SCAN": 15, "PBEsol": 6}}, "with pure p spin": {"all_electron_a_in_HSE06_MHz": -58.8, "VASP's_error_percent": {"HSE06": 5, "r²SCAN": 69, "PBEsol": 19}}, "VASP's_error_in_b_in_HSE06_percent": 2}}, "¹³C": {"I": "1/2", "γ/2π_MHz/T": 10.708, "natural_abundance_percent": 1.07, "tests_on_radicals": {"with s-like spin": {"all_electron_a_in_HSE06_MHz": 288, "VASP's_error_percent": {"HSE06": 1, "r²SCAN": 9, "PBEsol": 5}}, "with pure p spin": {"all_electron_a_in_HSE06_MHz": 83.2, "VASP's_error_percent": {"HSE06": 5, "r²SCAN": 40, "PBEsol": 19}}, "VASP's_error_in_b_in_HSE06_percent": 3}}}, "about_the_shells": "No symmetry was imposed on the runs. The approximate point group has those of the crystal's operations that keep the nearby atoms within 0.07 Å (0.2 Å in a flexible network, if its bonds match), and the main spins and their couplings within 15%, in HSE06 or on a mesh if one was run. Spins and tensors are averaged over it, since the supercell and its k-point often have less symmetry than the defect. Where they split like nuclei by more than that, the group found is too low. A shell is the nuclei of one element that lie about as far from the defect's middle and whose principal values match within about 5% of the largest, by symmetry or by chance. Its values are their mean, and its place, neighbours and axis are those of one of them. Only the defect's own atoms, those with the most spin and the most strongly coupled are given, and none that lies nearly as close to the defect's image in the next cell. The values are for one frozen structure, whose spin can be gathered on fewer atoms than ESR finds. A real centre that hops or tunnels between like distortions shows their average, and one on another of the host's sites may differ.", "approximate_point_group": "Cs", "shells": [{"nucleus": "¹⁷O", "count": 1, "role": "the defect's own", "place_Å": "0.40 -0.58 0.41", "from_the_nearest_atom_with_the_most_spin_Å": 2.05, "neighbours": "2 C at 1.42 Å", "spin_on_each_atom": {"HSE06": 0.134, "DD-PBE0": 0.136, "r²SCAN": 0.13, "PBEsol": 0.145}, "spin_in_its_sphere_in_HSE06": {"s": 0.017, "p": 0.093}, "isotropic_a_MHz": {"HSE06": -53.2, "DD-PBE0": -53.1, "r²SCAN": -53.9, "PBEsol": -54.1}, "core's_part_of_a_in_HSE06_MHz": 4.99, "axial_b_MHz": {"HSE06": -6.64, "DD-PBE0": -6.69, "r²SCAN": -6.47, "PBEsol": -6.83}, "principal_values_in_HSE06_MHz": [-66.4, -47.0, -46.1], "axis_of_b_in_HSE06": "0.61 0.51 0.61", "quadrupole_coupling_eQVzz/h_MHz": {"HSE06": -12.1, "DD-PBE0": -11.9, "r²SCAN": -12.0, "PBEsol": -11.2}, "η_in_HSE06": 0.78}, {"nucleus": "¹³C", "count": 3, "place_Å": "-1.37 -0.37 -1.37", "from_the_nearest_atom_with_the_most_spin_Å": 4.23, "neighbours": "3 C at 1.49 to 1.50 Å", "spin_on_each_atom": {"HSE06": 0.525, "DD-PBE0": 0.516, "r²SCAN": 0.523, "PBEsol": 0.487}, "spin_in_its_sphere_in_HSE06": {"s": 0.047, "p": 0.308}, "isotropic_a_MHz": {"HSE06": 91.6, "DD-PBE0": 87.6, "r²SCAN": 99.3, "PBEsol": 76.8}, "core's_part_of_a_in_HSE06_MHz": -20.6, "axial_b_MHz": {"HSE06": 18.7, "DD-PBE0": 18.4, "r²SCAN": 19.2, "PBEsol": 17.1}, "principal_values_in_HSE06_MHz": [129, 73.1, 72.8], "axis_of_b_in_HSE06": "0.57 0.59 0.57"}, {"nucleus": "¹³C", "count": 1, "role": "the one with the most spin in HSE06", "place_Å": "1.52 0.74 1.52", "neighbours": "3 C at 1.48 Å", "spin_on_each_atom": {"HSE06": 0.655, "DD-PBE0": 0.64, "r²SCAN": 0.654, "PBEsol": 0.581}, "spin_in_its_sphere_in_HSE06": {"s": 0.039, "p": 0.421}, "isotropic_a_MHz": {"HSE06": 61.4, "DD-PBE0": 57.1, "r²SCAN": 76.0, "PBEsol": 45.0}, "core's_part_of_a_in_HSE06_MHz": -30.6, "axial_b_MHz": {"HSE06": 25.7, "DD-PBE0": 25.3, "r²SCAN": 26.4, "PBEsol": 23.0}, "principal_values_in_HSE06_MHz": [113, 35.8, 35.5], "axis_of_b_in_HSE06": "0.58 0.58 0.58"}, {"nucleus": "¹³C", "count": 2, "place_Å": "3.18 2.38 1.38", "from_the_nearest_atom_with_the_most_spin_Å": 2.34, "neighbours": "4 C at 1.53 to 1.55 Å", "spin_on_each_atom": {"HSE06": 0.036, "DD-PBE0": 0.036, "r²SCAN": 0.037, "PBEsol": 0.036}, "spin_in_its_sphere_in_HSE06": {"s": 0.006, "p": 0.019}, "isotropic_a_MHz": {"HSE06": 14.0, "DD-PBE0": 13.8, "r²SCAN": 15.0, "PBEsol": 13.2}, "core's_part_of_a_in_HSE06_MHz": -1.09, "axial_b_MHz": {"HSE06": 1.43, "DD-PBE0": 1.42, "r²SCAN": 1.47, "PBEsol": 1.35}, "principal_values_in_HSE06_MHz": [16.9, 12.6, 12.5], "axis_of_b_in_HSE06": "0.61 0.57 0.55"}, {"nucleus": "¹³C", "count": 1, "place_Å": "3.18 0.58 3.18", "from_the_nearest_atom_with_the_most_spin_Å": 2.35, "neighbours": "4 C at 1.53 to 1.55 Å", "spin_on_each_atom": {"HSE06": 0.033, "DD-PBE0": 0.032, "r²SCAN": 0.033, "PBEsol": 0.032}, "spin_in_its_sphere_in_HSE06": {"s": 0.005, "p": 0.017}, "isotropic_a_MHz": {"HSE06": 12.3, "DD-PBE0": 12.1, "r²SCAN": 13.3, "PBEsol": 11.6}, "core's_part_of_a_in_HSE06_MHz": -0.97, "axial_b_MHz": {"HSE06": 1.23, "DD-PBE0": 1.22, "r²SCAN": 1.26, "PBEsol": 1.14}, "principal_values_in_HSE06_MHz": [14.8, 11.2, 11.0], "axis_of_b_in_HSE06": "0.61 0.50 0.61"}, {"nucleus": "¹³C", "count": 2, "place_Å": "-3.09 -2.10 -1.30", "from_the_nearest_atom_with_the_most_spin_Å": 6.1, "neighbours": "4 C at 1.54 to 1.55 Å", "spin_on_each_atom": {"HSE06": 0.031, "DD-PBE0": 0.031, "r²SCAN": 0.033, "PBEsol": 0.031}, "spin_in_its_sphere_in_HSE06": {"s": 0.005, "p": 0.019}, "isotropic_a_MHz": {"HSE06": 10.4, "DD-PBE0": 10.3, "r²SCAN": 11.5, "PBEsol": 10.0}, "core's_part_of_a_in_HSE06_MHz": -1.2, "axial_b_MHz": {"HSE06": 1.36, "DD-PBE0": 1.36, "r²SCAN": 1.43, "PBEsol": 1.33}, "principal_values_in_HSE06_MHz": [13.1, 9.06, 9.01], "axis_of_b_in_HSE06": "0.60 0.60 0.52"}, {"nucleus": "¹³C", "count": 1, "place_Å": "-3.09 -0.31 -3.09", "from_the_nearest_atom_with_the_most_spin_Å": 6.6, "neighbours": "4 C at 1.53 to 1.55 Å", "spin_on_each_atom": {"HSE06": 0.029, "DD-PBE0": 0.03, "r²SCAN": 0.031, "PBEsol": 0.03}, "spin_in_its_sphere_in_HSE06": {"s": 0.005, "p": 0.018}, "isotropic_a_MHz": {"HSE06": 10.1, "DD-PBE0": 9.94, "r²SCAN": 11.1, "PBEsol": 9.77}, "core's_part_of_a_in_HSE06_MHz": -1.14, "axial_b_MHz": {"HSE06": 1.28, "DD-PBE0": 1.28, "r²SCAN": 1.34, "PBEsol": 1.26}, "principal_values_in_HSE06_MHz": [12.6, 8.82, 8.74], "axis_of_b_in_HSE06": "0.59 0.54 0.59"}, {"nucleus": "¹³C", "count": 2, "place_Å": "-3.07 1.46 2.27", "from_the_nearest_atom_with_the_most_spin_Å": 4.71, "neighbours": "4 C at 1.54 to 1.56 Å", "spin_on_each_atom": {"HSE06": 0.029, "DD-PBE0": 0.029, "r²SCAN": 0.03, "PBEsol": 0.03}, "spin_in_its_sphere_in_HSE06": {"s": 0.004, "p": 0.018}, "isotropic_a_MHz": {"HSE06": 9.65, "DD-PBE0": 9.56, "r²SCAN": 10.6, "PBEsol": 9.48}, "core's_part_of_a_in_HSE06_MHz": -1.11, "axial_b_MHz": {"HSE06": 1.28, "DD-PBE0": 1.28, "r²SCAN": 1.33, "PBEsol": 1.26}, "principal_values_in_HSE06_MHz": [12.2, 8.41, 8.33], "axis_of_b_in_HSE06": "0.62 -0.52 -0.59"}], "zero_field_splitting": {"about": "It's for H = D(Sz² − S(S+1)/3) + E(Sx² − Sy²), and has only the electrons' magnetic dipole interaction, in one spin-polarised determinant. That leaves out spin–orbit coupling, which matters beside heavier atoms, or where two spins share one atom or a diatomic. It isn't corrected for spin contamination, which can change it by tens of per cent. A D or an E under about 150 MHz can be wholly the supercell's, and where E is near D/3, D's sign means little. Unless symmetry makes it zero, a small E beside a large D is rough, and is given only as a bound. It missed its check against 8 measured centres in diamond, SiC and h-BN: HSE06's median error in D's size was 42%, with 6 too large, and PBEsol's was 23%.", "D_MHz": {"HSE06": -1298, "DD-PBE0": -1228, "r²SCAN": -1365, "PBEsol": -1063}, "size_of_E_MHz": {"HSE06": 246, "DD-PBE0": 239, "r²SCAN": 230, "PBEsol": 233}, "axis_in_HSE06": "0.60 0.53 0.60"}, "agreement_between_methods": {"about": "Each is against HSE06. The overlap is 1 − Σ|s − s′|/Σ(|s| + |s′|) over all atoms, and is 1 where their spins are the same. The counts and the mean are over the shells above that have a principal value of 5 MHz or more in HSE06, and the mean is of the changes' sizes, in the principal value whose axis lies nearest to that of HSE06's largest.", "DD-PBE0": {"overlap_of_the_atoms'_spins": 0.99, "shells_with_the_same_sign_of_a": "8 of 8", "same_strongest_shell": true, "mean_change_in_the_largest_principal_value_percent": 2}, "r²SCAN": {"overlap_of_the_atoms'_spins": 0.98, "shells_with_the_same_sign_of_a": "8 of 8", "same_strongest_shell": true, "mean_change_in_the_largest_principal_value_percent": 8}, "PBEsol": {"overlap_of_the_atoms'_spins": 0.94, "shells_with_the_same_sign_of_a": "8 of 8", "same_strongest_shell": true, "mean_change_in_the_largest_principal_value_percent": 7}}, "host_crystal": {"space_group": "Fd-3m", "primitive_cell_Å": ["0.0000 1.7799 -1.7799", "-1.7799 -1.7799 0.0000", "0.0000 1.7799 1.7799"], "supercell_matrix": [[-3, 0, 3], [-3, 0, -3], [-3, -6, -3]], "nearest_image_Å": 10.7}, "run_times": ["a rough start in PBEsol or PBEsol+U, an HSE06 relaxation, and the couplings in HSE06 and then in the three other methods, in VASP (215 atoms): 2,307 s on 16 vCPUs (Intel Xeon).", "a rough start in PBEsol or PBEsol+U and an HSE06 relaxation of the other state, in VASP (215 atoms): 1,401 s on 16 vCPUs (AMD EPYC)."]}